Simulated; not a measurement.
{"material": "amorphous Si₉₅N₅ at 2.344 g/cm³", "family": "covalent amorphous films", "design": {"base": "Si", "second": "N", "second_percent": 5, "third": null, "third_percent": 0, "fourth": null, "fourth_percent": 0, "packing": 99}, "nominal_atomic_percent": {"N": 5.0, "Si": 95.0}, "method": "One cell of this glass, which learned potentials quenched from the melt and DFT then relaxed. One cell's values scatter about the glass's. Springs hindered gas molecules from forming while it was hot, and where there is Si they also hinder any O from bonding to C or H. The density is an input. So fast a quench leaves far more dangling bonds than a real film has, and the composition may really crystallise or unmix. VASP then calculated the cells in r²SCAN+rVV10 at one k-point, without spin. A cell counts as relaxed if no force is over 0.15 eV/Å. A learned potential proposes how the ions follow a strain or a field, and directions in which it slides are pinned. That can leave one cell's modulus a fifth too high. The moduli are Voigt's averages, an upper bound. Neighbours are counted within 0.4 Å of the sum of their covalent radii but not across four-membered rings, and their means are over the atoms other than hydrogen. The mean bond length averages each kind of bond's median, and leaves out bonds to hydrogen. The formation energy is from the elements' crystals and molecules, whose runs had their own cutoff and k-meshes, with no correction. The electrons' responses are plain r²SCAN's. The spectrum is of independent electrons on a finer mesh, with the empty bands raised by HSE06's shift. The index is at 633 nm, from ε∞ in a finite field, with that spectrum's dispersion. A defect's absorption can pull a cell's index below √ε∞.", "check_against_measurements": {"summary": "Against measurements on deposited films, at their measured densities, this method's mean error, and its root-mean-square error in a change, were: Young's modulus 15% high and 31% (9 cases, and 4 with no value); index 31% high and 76% (10 cases, and 7 with no value); dielectric constant κ 4% low and 23% (13 cases, and 1 with no value). Over amorphous materials of all sorts, they were 1% high and 2% for 50 bond lengths, and 1% high and 13% for 53 coordination numbers. The index did no better than predicting no change. No formation energy or thermal conductivity was compared.", "properties": {"Young's modulus": {"bar": "missed, with an error in a change of 31%, against a bar of 22% and 143% for predicting no change", "least_change_taken_as_resolved": "37%"}, "dielectric constant κ": {"bar": "missed, with an error in a change of 23%, against a bar of 15% and 40% for predicting no change", "least_change_taken_as_resolved": "27%"}, "mean bond length": {"bar": "missed, with an error in a change of 2.7% among films, against a bar of 2% and 22% for predicting no change", "least_change_taken_as_resolved": "4%"}, "mean coordination number": {"bar": "missed, with an error in a change of 13% (15% among films), against a bar of 10% and 69% for predicting no change", "least_change_taken_as_resolved": "17%"}}, "failed": {"refractive index": "an error in a change of 76%, against a bar of 3.5% and 18% for predicting no change"}}, "atoms_in_the_cell": {"N": 6, "Si": 95}, "density_g_per_cm3": 2.344, "youngs_modulus_gpa": 126.369, "mean_coordination": 3.96, "mean_bond_length_angstrom": 2.316, "formation_energy_ev_per_atom": 0.152, "pressure_gpa": -0.621, "bulk_modulus_gpa": 79.762, "shear_modulus_gpa": 51.122, "failures": [], "structure_from_the_learned_potential": {"cubic_cell_side_angstrom": 12.493, "positions_angstrom": {"N": [[11.006, 10.976, 0.879], [12.419, 0.151, 2.679], [7.365, 10.728, 8.001], [11.751, 6.032, 5.13], [11.225, 7.509, 7.447], [10.473, 1.338, 0.915]], "Si": [[9.507, 10.092, 1.109], [8.751, 6.834, 9.717], [2.843, 0.975, 3.681], [4.445, 10.392, 2.697], [7.463, 11.137, 4.231], [2.703, 9.203, 0.421], [6.141, 0.408, 4.994], [7.404, 7.533, 2.657], [2.231, 7.044, 5.914], [7.927, 7.797, 7.657], [8.373, 9.89, 11.577], [4.224, 5.486, 0.996], [8.756, 0.898, 0.672], [11.239, 3.093, 10.426], [4.87, 6.474, 8.803], [1.194, 8.441, 9.488], [8.695, 11.825, 2.412], [1.304, 9.176, 6.116], [3.786, 5.211, 3.273], [6.281, 4.589, 8.453], [0.468, 3.473, 3.573], [3.043, 9.95, 9.201], [3.35, 3.256, 0.472], [11.233, 2.791, 0.289], [6.409, 6.745, 0.586], [11.338, 2.9, 5.394], [8.604, 12.262, 11.114], [3.27, 3.453, 6.428], [0.419, 9.764, 4.057], [11.194, 6.362, 1.715], [10.901, 1.315, 7.134], [7.168, 2.577, 0.955], [4.819, 12.49, 6.911], [1.442, 6.078, 9.143], [9.7, 8.118, 2.302], [3.289, 5.576, 10.318], [8.188, 5.711, 11.868], [2.329, 9.081, 2.756], [8.386, 3.772, 2.667], [5.025, 9.169, 5.939], [12.212, 8.929, 7.794], [4.997, 1.522, 1.019], [4.867, 0.251, 3.027], [8.838, 9.978, 7.457], [9.273, 2.357, 4.42], [10.958, 6.025, 8.353], [12.153, 1.335, 9.2], [8.666, 4.937, 8.239], [7.421, 3.606, 11.343], [2.852, 11.957, 10.59], [0.148, 6.593, 12.334], [6.504, 0.567, 10.327], [4.853, 12.314, 11.802], [2.592, 6.799, 12.317], [9.006, 3.034, 9.613], [1.986, 12.469, 5.624], [3.216, 10.545, 6.713], [7.559, 5.648, 4.031], [3.39, 3.2, 10.606], [10.649, 10.307, 8.777], [12.162, 8.608, 11.286], [9.388, 10.581, 5.308], [2.08, 1.402, 9.479], [7.387, 2.231, 5.851], [0.017, 5.785, 3.585], [10.413, 0.159, 5.174], [11.939, 4.84, 6.418], [10.674, 8.944, 4.257], [6.828, 12.351, 8.189], [1.679, 11.383, 0.03], [1.402, 0.558, 1.844], [2.168, 6.852, 3.614], [6.261, 8.764, 11.775], [8.613, 6.149, 6.119], [12.087, 5.314, 10.33], [5.43, 5.535, 4.891], [4.851, 10.204, 0.4], [2.714, 3.275, 4.163], [6.14, 9.277, 3.832], [4.471, 7.004, 6.481], [10.016, 8.69, 10.359], [10.683, 7.2, 5.794], [8.565, 1.515, 7.812], [6.271, 9.377, 7.858], [2.915, 1.356, 7.294], [12.006, 10.853, 11.97], [0.002, 12.05, 4.325], [1.675, 5.107, 7.055], [5.686, 2.859, 10.014], [9.813, 4.661, 0.961], [10.921, 12.423, 1.866], [5.626, 3.799, 6.368], [0.984, 2.811, 1.279], [10.896, 12.086, 10.239], [5.062, 8.679, 9.69]]}}, "structure_relaxed_by_dft": {"cubic_cell_side_angstrom": 12.493, "positions_angstrom": {"N": [[10.981, 10.989, 0.879], [12.413, 0.158, 2.687], [7.4, 10.735, 8.004], [11.759, 6.033, 5.153], [11.232, 7.478, 7.464], [10.456, 1.359, 0.956]], "Si": [[9.487, 10.087, 1.111], [8.783, 6.849, 9.702], [2.852, 0.994, 3.656], [4.455, 10.382, 2.688], [7.445, 11.131, 4.253], [2.689, 9.218, 0.405], [6.115, 0.388, 5.032], [7.412, 7.534, 2.674], [2.228, 7.005, 5.893], [7.914, 7.803, 7.65], [8.377, 9.902, 11.567], [4.241, 5.496, 0.988], [8.743, 0.892, 0.696], [11.242, 3.087, 10.432], [4.858, 6.494, 8.814], [1.206, 8.446, 9.49], [8.678, 11.807, 2.426], [1.294, 9.129, 6.118], [3.794, 5.184, 3.262], [6.246, 4.599, 8.461], [0.477, 3.485, 3.587], [3.048, 9.944, 9.19], [3.342, 3.259, 0.467], [11.224, 2.793, 0.292], [6.426, 6.768, 0.579], [11.312, 2.931, 5.373], [8.621, 12.28, 11.117], [3.268, 3.441, 6.449], [0.427, 9.758, 4.062], [11.185, 6.37, 1.735], [10.908, 1.338, 7.121], [7.151, 2.586, 0.967], [4.832, 12.426, 6.953], [1.458, 6.074, 9.164], [9.7, 8.134, 2.298], [3.307, 5.575, 10.344], [8.198, 5.708, 11.86], [2.328, 9.083, 2.739], [8.393, 3.772, 2.655], [4.999, 9.166, 5.95], [12.227, 8.905, 7.789], [4.991, 1.52, 1.033], [4.885, 0.242, 3.034], [8.864, 9.973, 7.443], [9.256, 2.361, 4.416], [10.975, 6.016, 8.396], [12.166, 1.34, 9.181], [8.608, 4.912, 8.206], [7.399, 3.612, 11.346], [2.862, 11.966, 10.582], [0.153, 6.596, 12.36], [6.513, 0.565, 10.309], [4.862, 12.327, 11.794], [2.611, 6.807, 12.327], [9.015, 3.051, 9.607], [1.985, 12.462, 5.589], [3.16, 10.53, 6.662], [7.557, 5.634, 4.031], [3.366, 3.182, 10.594], [10.675, 10.312, 8.745], [12.161, 8.603, 11.283], [9.387, 10.572, 5.301], [2.088, 1.394, 9.441], [7.372, 2.228, 5.86], [0.023, 5.8, 3.599], [10.408, 0.148, 5.192], [11.947, 4.835, 6.442], [10.681, 8.95, 4.256], [6.855, 12.358, 8.179], [1.671, 11.409, 0.025], [1.393, 0.559, 1.825], [2.184, 6.846, 3.587], [6.262, 8.788, 11.766], [8.613, 6.157, 6.115], [12.098, 5.321, 10.364], [5.426, 5.506, 4.886], [4.83, 10.216, 0.38], [2.718, 3.277, 4.177], [6.137, 9.262, 3.852], [4.47, 6.978, 6.472], [10.026, 8.718, 10.341], [10.683, 7.209, 5.795], [8.584, 1.525, 7.813], [6.278, 9.404, 7.843], [2.939, 1.326, 7.254], [11.995, 10.858, 11.978], [0.013, 12.059, 4.338], [1.682, 5.094, 7.071], [5.672, 2.857, 10.019], [9.817, 4.67, 0.95], [10.909, 12.426, 1.886], [5.622, 3.794, 6.38], [0.965, 2.82, 1.291], [10.909, 12.084, 10.222], [5.063, 8.706, 9.683]]}}, "run_times": ["melt and quenches on learned NEPs in LAMMPS, and an anneal on PET-MAD-S 1.6, 6 runs (97 to 101 atoms): 4,292 to 10,127 s each on 4 vCPUs (AMD EPYC).", "r²SCAN+rVV10 relaxation in VASP, 6 runs (97 to 101 atoms): 320 to 1,167 s each on 16 vCPUs (AMD EPYC, Intel Xeon).", "r²SCAN response to a field in VASP, 3 runs (97 to 101 atoms): 936 to 2,912 s each on 16 vCPUs (AMD EPYC, Intel Xeon).", "r²SCAN+rVV10 force constants in VASP, 3 runs (97 to 101 atoms): 552 to 1,569 s each on 16 vCPUs (AMD EPYC, Intel Xeon).", "r²SCAN+rVV10 elastic constants in VASP, 6 runs (97 to 101 atoms): 986 to 2,126 s each on 16 vCPUs (AMD EPYC, Intel Xeon).", "HSE06 levels in VASP, 4 runs (97 to 101 atoms): 149 to 252 s each on 16 vCPUs (AMD EPYC, Intel Xeon).", "r²SCAN optical spectrum in VASP, 4 runs (97 to 101 atoms): 777 to 1,141 s each on 16 vCPUs (AMD EPYC).", "r²SCAN response to a field in VASP, with no result: 51 s on 16 vCPUs (Intel Xeon)."]}